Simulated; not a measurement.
{"formula": "Rb2Rh2NpS6", "space_group": "C2/m", "property": "relaxed structure and formation energy", "method": {"name": "r²SCAN", "program": "dft", "known_error": "On compounds of Pa to Cm in our tests, with or without rVV10, it missed over 50 measured formation enthalpies by 0.07 to 0.08 eV per atom and 147 volumes by 2.2% on average."}, "notes": ["A learned potential took the relaxation's first steps, and DFT finished it. No distortion of lower symmetry was looked for, except any that an order of spins or orbitals brings, so the crystal may be unstable against one.", "In our tests the cohesive energies of 22 transition metals missed by 0.4 eV per atom on average, and a compound carries its elements' errors in proportion.", "In our tests the cohesive energies of Th to Cm missed by up to 1 eV per atom.", "A label such as S1 counts that element's sites, in the structure's order.", "The formation energy is relative to bcc Rb, fcc Rh, α-Np and orthorhombic S₈.", "A partly filled 5f shell has several states in r²SCAN, and a calculation can end in one that is up to 0.1 eV per atom above the lowest, with another gap and another ranking of the magnetic orders.", "The moments on neptunium are the spins alone, without the orbital moment, which opposes the spin and is usually as large or larger. The real moments on neptunium, and their order, may be quite different, or they may vanish.", "Neptunium has no stable isotope, so this crystal is radioactive.", "r²SCAN can choose the wrong magnetic order, or give one to a crystal that really has none."], "structure": {"cell": {"a": 6.195, "b": 10.955, "c": 8.106, "beta": 103.62}, "sites": [["Rb", "4g", 0, 0.1599, 0], ["Rh", "4h", 0, 0.3339, 0.5], ["Np", "2c", 0, 0, 0.5], ["S", "4i", 0.3162, 0, 0.3226], ["S", "8j", 0.2353, 0.1835, 0.6739]], "relaxed_in": "r²SCAN", "before_relaxation": {"source": "a calculated one from the Alexandria database", "space_group": "C2/m", "cell": {"a": 6.183, "b": 10.89, "c": 8.163, "beta": 103.57}, "sites": [["Rb", "4g", 0, 0.1607, 0], ["Rh", "4h", 0, 0.3337, 0.5], ["Np", "2c", 0, 0, 0.5], ["S", "4i", 0.312, 0, 0.3225], ["S", "8j", 0.2348, 0.1815, 0.675]]}}, "values": {"formation_energy_eV_per_atom": -1.236, "cohesive_energy_eV_per_atom": 4.37, "band_gap_eV": 0.98, "gap_is_direct": false, "least_direct_gap_eV": 1.02, "density_g_per_cm3": 5.01, "volume_Å3_per_atom": 24.3, "magnetic_order": "antiferromagnetic", "kind_of_order_is_decided_in_this_method": true, "net_moment_μB_per_formula_unit": 0.0, "dimensions_of_bonding": 3, "is_polar": false, "nearest_neighbours_Å": {"Rh–S": 2.41, "Np–S": 2.68, "Rb–S": 3.25}, "neighbours": {"Rb": "6 S (2 at 3.25, 2 at 3.32 and 2 at 3.37 Å)", "Rh": "6 S (2 at 2.41, 2 at 2.42 and 2 at 2.43 Å) [RhS₆ octahedron, angles 83 to 97°]", "Np": "6 S (4 at 2.68 and 2 at 2.69 Å) [NpS₆ octahedron, angles 83 to 97°]", "S1": "2 Rh at 2.43 Å (97° apart), 1 Np at 2.69 Å and 2 Rb at 3.37 Å", "S2": "2 Rh at 2.41 and 2.42 Å (96° apart), 1 Np at 2.68 Å and 2 Rb at 3.25 and 3.32 Å"}, "shortest_distances_of_other_pairs_Å": {"Rb–Rb": 3.5, "Rh–Np": 3.59, "Rh–Rh": 3.6}}, "notes_on_the_results": {"notes": ["Through its 6 S, Rh shares edges with 3 Rh and 3 Np. Through its 6 S, Np shares edges with 6 Rh. That count leaves out Rb.", "No energy above the hull was calculated in this method.", "Its gap is called direct or indirect in the zone of the magnetic cell, which is twice as large as the crystal's primitive cell and folds its bands. r²SCAN puts the filled 5f levels of neptunium too high and the empty ones too low, so the real gap may be much wider than r²SCAN's.", "The f electrons can settle in several states here, and a plain start needn't reach the lowest. So after a first relaxation and search of the magnetic orders, the DFT code searched for it, on coarse settings and with no symmetry imposed. The r²SCAN structure and order were then found again, starting from that search's orbitals. A lower state may still exist, as in a larger cell. Each search of the orbitals was also tried with a negligible U, of 10⁻⁶ eV, which can change where it ends. The crystal isn't compared with competing phases, since their orbitals weren't searched in that way. The ground state wasn't run with spin–orbit coupling, since such a run can't be started from chosen orbitals here."]}, "run_times": {"relaxation_and_ground_state": ["The learned potential PET-OMat, first guess at the structure, which DFT may not use (11 atoms): 8 s on 4 vCPUs (AMD EPYC).", "r²SCAN single point, 21 runs: from 12 s (11 atoms, 24 k-points, light settings) to 6.8 min (22 atoms, 75 k-points, spin-polarised) on 4 vCPUs (Intel Xeon), summing to 41 min.", "r²SCAN single point, 8 runs (spin-polarised): from 15 s (22 atoms, 12 k-points, light settings) to 14 min (22 atoms, 75 k-points) on 16 vCPUs, summing to 45 min.", "r²SCAN single point (22 atoms, 40 k-points, spin-polarised): 59 s on 8 vCPUs (Intel Xeon).", "r²SCAN relaxation, 6 runs (spin-polarised): from 46 s (22 atoms, 20 k-points, 2 steps) to 22 min (22 atoms, 36 k-points, 5 steps) on 16 vCPUs, summing to 51 min.", "r²SCAN relaxation, 3 runs (spin-polarised): from 2.9 min (11 atoms, 40 k-points, 2 steps) to 7.2 min (22 atoms, 24 k-points, 2 steps) on 4 vCPUs (Intel Xeon), summing to 16 min.", "r²SCAN search for the lowest filling of the orbitals, 2 runs (22 atoms, 6 k-points, spin-polarised, light settings): 47 to 79 s each on 8 vCPUs (Intel Xeon).", "r²SCAN search for the lowest filling of the orbitals, 4 runs (spin-polarised, light settings): from 28 s (11 atoms, 12 k-points) to 6.2 min (22 atoms, 9 k-points) on 4 vCPUs (Intel Xeon), summing to 9.2 min.", "r²SCAN single point with band energies, 3 runs (22 atoms, 75 k-points, bands at 108 k-points, spin-polarised): 2.6 to 4.2 min each on 16 vCPUs (Intel Xeon), summing to 9.6 min.", "r²SCAN single point with band energies, 2 runs (22 atoms, 75 k-points, spin-polarised): 4.0 min (bands at 27 k-points) and 9.8 min (bands at 36 k-points) on 4 vCPUs (Intel Xeon).", "Together these used 34 vCPU-hours."]}}